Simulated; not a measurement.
{"subject": "A step of wet etching: the Si–N bond of Si(NH₂)₃–NH₂, attacked in water by acetic acid, with 3 further water molecules", "context": "The cluster is a free molecule that stands for one site of silicon nitride, with no lattice to hold it. The etchant is met in etchants and developers with acetic acid. Clusters and etchants are crossed systematically, so this needn't be a workable etch, and one step's rate isn't a film's etch rate.", "cluster_smiles": "N[Si:1](N)(N)[NH2:2]", "etchant_smiles": "[OH:3]C(C)=O", "numbered_atoms": "1 is the centre, 2 leaves it, and 3 or an atom like it attacks. Protons on N, O, S and halogens are free to move, so the names are of the starting forms.", "total_charge": 0, "method": {"search": "A learned potential (OrbMol-v2), with a correction for the solvent that we fitted to DFT, searched at random for the complexes, intermediates and saddles, with protons passing directly or by way of the other molecules. It kept only paths on which the named etchant breaks the named bond, though a water may bind the centre too, and which leave the cluster's other bonds whole. So an attack by another of the molecules, on another bond or on a capping group may be faster. Most of that search ran on a quicker network that we taught to copy the potential, which then refined the lowest. All structures are closed shells, so no path by way of radicals, or of the solid's own electrons and holes, was searched.", "structures_and_vibrations": "B3LYP-D4 in PySCF, in a C-PCM continuum of water with SMD's radii (but at least 2 Å for metals), then converged the lowest candidates, followed each saddle downhill to both its ends by relaxations in short steps, and gave the vibrations, by differences of its forces. Its basis is def2-SVP on H to F, and def2-TZVP on heavier atoms without the main groups' f functions, with diffuse functions on N, chalcogens and halogens. Every structure, vibration and energy here is from DFT or beyond. ", "energies": "Final energies are single points by PySCF, in the def2-TZVPD basis with density fitting, in SMD's continuum of water at 25 °C, with SMD18's radii for Br and I and at least 2 Å for each metal. Elements past Kr have def2's scalar-relativistic core potentials, and there is no other relativity, no spin–orbit coupling and no counterpoise correction. The second continuum is C-PCM, with 1.2 times the van der Waals radii (1.32 Å for H, and at least 2.4 Å for metals) and no surface tensions. The values in a vacuum are on the same structures. There most ions with two or more negative charges don't bind their last electrons, which only the basis holds in. CCSD(T) is a composite estimate of its basis limit in a vacuum, with ωB97M-V's solvation energy added: Hartree–Fock in quadruple zeta, MP2's correlation extrapolated from triple and quadruple zeta (both by PySCF), and Psi4's DLPNO-CCSD(T) less its local MP2 in triple zeta, with its normal cut-offs, but for a tight one on pairs and looser ones on triples. The bases are jun-cc-pV(n+d)Z for H, B to F and Al to Cl, cc-pwCVnZ for the d block, and aug-cc-pwCVnZ less its highest diffuse shell for the heavier p block, with core potentials from Cu on. The d block's outer cores and the heavier p block's d shells are correlated, and other cores are frozen. On 14 small reactions of ours, the local approximation was 0.014 eV (0.6% of their mean size) from canonical CCSD(T) on average, and at most 0.04 eV (3%), and bound every complex a little too weakly.", "charges_and_bond_orders": "Charges, Wiberg's bond orders (both in intrinsic atomic orbitals) and frontier levels are ωB97M-V's in SMD. Atoms are numbered by their lines in that point's own structure, and angles are in degrees.", "free_energies": "A free energy adds to each method's energy the zero-point and thermal terms of a rigid rotor and harmonic oscillator, with Grimme's free-rotor entropy for soft modes, at 1 mol/L. Each state is the lowest arrangement that was found for it, with no symmetry number or entropy of conformers, so values are for one bond. Changes of conformer and of hydrogen bonds, the moves of protons away from an intermediate's centre or within the reactants' and products' complexes, and a metal's uptake of water are all taken to be fast.", "barriers_and_rates": "The barrier is the largest rise in free energy along the path, from the separate reactants, their complex, or any intermediate that is reached before that rise's top. B3LYP-D4, with estimated thermal terms, judges which minima off the path are so reached. But where such a minimum seemed deep enough to raise the barrier, and its way in lay within about 30 kJ/mol of that top, ωB97M-V at 25 °C settles it for all methods. Every method's barrier is along the path that is lowest by ωB97M-V, which needn't be its own lowest. Rates are Eyring's, with no tunnelling or recrossing. The continuum is that of pure water at 25 °C at every temperature, which is a rough stand-in for a hot or concentrated bath, and its own entropy is counted in the energy. Bringing molecules together costs a gas's entropy here, so a barrier from the separate reactants probably grows too fast with temperature, by roughly 15 kJ/mol in 100 K, and these rates give no reliable activation energy."}, "known_errors": "These calculations missed their check against measurements, in every method. On 31 measured rates of molecules in water, ωB97M-V's barriers are 13 kJ/mol (17%) off on average, which is over a hundredfold in rate. It orders 49 of 53 clearly different pairs of molecules' rates rightly, but its differences are about as far off as the measured ones are large. Against 19 etch rates of Si, Ge and their compounds, each taken as one site's barrier, it's 27 kJ/mol (30%) off, and orders only 16 of 21 clear pairs rightly, so it doesn't predict selectivities. Its 22 activation energies are 30 kJ/mol (51%) too low on average. No molecule tested an oxidation, fluoride's attack on Si, or any bond of Si or Ge but Si–O, and nothing tested HfO₂, ZrO₂, a low-k film or any III–V compound but AlN. For Si–N bonds, ωB97M-V's barriers are 38 kJ/mol (40%) too low on average against six etch rates of silicon nitride, and they wrongly make it faster than silica in dilute HF. In our own tests, three new searches in place of the one, with an earlier and less thorough way of following them up, moved 102 barriers by 4 kJ/mol (6%) on average, 13 of them by over 10, and by at most 26. Converging and vibrating the structures again in a triple-zeta basis on every atom moved 21 smaller cases' barriers by 1.2 kJ/mol (1.4%) on average, and by at most 4. The forces leave out the grid's response. Adding it, on a finer grid, moved 34 structures' free energies by 0.3 kJ/mol on average (0.4% of a typical barrier), and by at most 3.", "separate_reactants": {"about": "The zero of every level is the cluster alone at 1 mol/L, and the etchant together with its waters at 1 mol/L, each in the continuum.", "cluster": {"centre": "Si2", "centre's_charge": 1.73, "centre's_neighbours": [{"atoms": "Si2–N5", "group": "NH₂, which leaves", "length_ang": 1.724, "bond_order": 0.8, "charge": -1.06, "hydrogen_bonds_accepted": 0}, {"atoms": "Si2–N1", "group": "NH₂", "length_ang": 1.724, "bond_order": 0.8, "charge": -1.06, "hydrogen_bonds_accepted": 0, "angle_from_the_leaving_atom": 103}, {"atoms": "Si2–N3", "group": "NH₂", "length_ang": 1.724, "bond_order": 0.8, "charge": -1.06, "hydrogen_bonds_accepted": 0, "angle_from_the_leaving_atom": 103}, {"atoms": "Si2–N4", "group": "NH₂", "length_ang": 1.724, "bond_order": 0.8, "charge": -1.06, "hydrogen_bonds_accepted": 0, "angle_from_the_leaving_atom": 123}], "highest_filled_eV": -9.204, "lowest_empty_eV": 0.841}, "etchant_with_its_waters": {"molecules": "C₂H₄O₂ + 3 H₂O", "highest_filled_eV": -10.681}}, "mechanism": "associative: the centre takes a new group, and the bond breaks afterwards", "lowest_path_found": [{"point": "the reactants' complex", "molecules": "SiH₉N₄⁺ + C₂H₃O₂⁻ + 3 H₂O", "free_energy_at_25_C_kJ_per_mol": {"ωB97M-V": 5.6, "PBE0-D3(BJ)": -5.4, "r²SCAN-D4": -3.9, "LC-ωPBE-D3(BJ)": 0.3, "ωB97M-V in C-PCM": 19.9}, "energy_without_thermal_terms_by_ωB97M-V_kJ_per_mol": -55.8, "centre": "Si2", "centre's_charge": 1.77, "centre's_neighbours": [{"atoms": "Si2–N5", "group": "NH₃, which leaves", "length_ang": 1.831, "bond_order": 0.56, "charge": -0.82, "hydrogen_bonds_accepted": 0}, {"atoms": "Si2–N1", "group": "NH₂", "length_ang": 1.723, "bond_order": 0.79, "charge": -1.02, "hydrogen_bonds_accepted": 1, "angle_from_the_leaving_atom": 101}, {"atoms": "Si2–N3", "group": "NH₂", "length_ang": 1.686, "bond_order": 0.9, "charge": -1.04, "hydrogen_bonds_accepted": 0, "angle_from_the_leaving_atom": 114}, {"atoms": "Si2–N4", "group": "NH₂", "length_ang": 1.699, "bond_order": 0.86, "charge": -1.05, "hydrogen_bonds_accepted": 0, "angle_from_the_leaving_atom": 101}]}, {"point": "saddle 1", "what": "Between the two ends of its descents, Si2–O9 forms.", "unstable_mode_per_cm": "87i", "that_mode_mostly_changes": ["Si2–O9"], "free_energy_at_25_C_kJ_per_mol": {"ωB97M-V": 22.7, "PBE0-D3(BJ)": 16.3, "r²SCAN-D4": 13.5, "LC-ωPBE-D3(BJ)": 20.4, "ωB97M-V in C-PCM": 34.5}, "energy_without_thermal_terms_by_ωB97M-V_kJ_per_mol": -50.9, "centre": "Si2", "centre's_charge": 1.72, "centre's_neighbours": [{"atoms": "Si2–N5", "group": "NH₃, which leaves", "length_ang": 1.853, "bond_order": 0.54, "charge": -0.79, "hydrogen_bonds_accepted": 0}, {"atoms": "Si2–N1", "group": "NH₂", "length_ang": 1.729, "bond_order": 0.8, "charge": -1.0, "hydrogen_bonds_accepted": 1, "angle_from_the_leaving_atom": 111}, {"atoms": "Si2–N3", "group": "NH₂", "length_ang": 1.779, "bond_order": 0.7, "charge": -1.01, "hydrogen_bonds_accepted": 1, "angle_from_the_leaving_atom": 95}, {"atoms": "Si2–N4", "group": "NH₂", "length_ang": 1.701, "bond_order": 0.87, "charge": -1.03, "hydrogen_bonds_accepted": 0, "angle_from_the_leaving_atom": 113}, {"atoms": "Si2–O9", "group": "O(C)", "length_ang": 2.227, "bond_order": 0.25, "charge": -0.66, "hydrogen_bonds_accepted": 0, "angle_from_the_leaving_atom": 84}]}, {"point": "intermediate 1", "what": "an adduct", "molecules": "SiC₂H₁₂N₄O₂ + 3 H₂O", "free_energy_at_25_C_kJ_per_mol": {"ωB97M-V": -11.8, "PBE0-D3(BJ)": -16.3, "r²SCAN-D4": -19.1, "LC-ωPBE-D3(BJ)": -15.9, "ωB97M-V in C-PCM": -1.1}, "energy_without_thermal_terms_by_ωB97M-V_kJ_per_mol": -83.1, "note": "It's the same molecule as intermediate 2, but for its conformer and any protons away from the centre, with a like group named as the one that leaves. So no saddle need be crossed between them.", "centre": "Si2", "centre's_charge": 1.71, "centre's_neighbours": [{"atoms": "Si2–N5", "group": "NH₃, which leaves", "length_ang": 2.0, "bond_order": 0.42, "charge": -0.78, "hydrogen_bonds_accepted": 0}, {"atoms": "Si2–N1", "group": "NH₂", "length_ang": 1.724, "bond_order": 0.82, "charge": -1.04, "hydrogen_bonds_accepted": 0, "angle_from_the_leaving_atom": 89}, {"atoms": "Si2–N3", "group": "NH₂", "length_ang": 1.761, "bond_order": 0.72, "charge": -1.0, "hydrogen_bonds_accepted": 1, "angle_from_the_leaving_atom": 90}, {"atoms": "Si2–N4", "group": "NH₂", "length_ang": 1.757, "bond_order": 0.73, "charge": -1.0, "hydrogen_bonds_accepted": 1, "angle_from_the_leaving_atom": 88}, {"atoms": "Si2–O9", "group": "O(C)", "length_ang": 1.841, "bond_order": 0.46, "charge": -0.66, "hydrogen_bonds_accepted": 0, "angle_from_the_leaving_atom": 176}]}, {"point": "saddle 2", "what": "Between the two ends of its descents, Si2–N5 breaks.", "unstable_mode_per_cm": "76i", "that_mode_mostly_changes": ["Si2–N5"], "free_energy_at_25_C_kJ_per_mol": {"ωB97M-V": 4.8, "PBE0-D3(BJ)": 7.4, "r²SCAN-D4": 3.2, "LC-ωPBE-D3(BJ)": 6.9, "ωB97M-V in C-PCM": 16.0}, "energy_without_thermal_terms_by_ωB97M-V_kJ_per_mol": -52.0, "centre": "Si2", "centre's_charge": 1.76, "centre's_neighbours": [{"atoms": "Si2–N5", "group": "NH₃, which leaves", "length_ang": 2.738, "bond_order": 0.12, "charge": -0.84, "hydrogen_bonds_accepted": 0}, {"atoms": "Si2–N1", "group": "NH₂", "length_ang": 1.703, "bond_order": 0.85, "charge": -1.04, "hydrogen_bonds_accepted": 0, "angle_from_the_leaving_atom": 79}, {"atoms": "Si2–N3", "group": "NH₂", "length_ang": 1.726, "bond_order": 0.79, "charge": -1.01, "hydrogen_bonds_accepted": 1, "angle_from_the_leaving_atom": 80}, {"atoms": "Si2–N4", "group": "NH₂", "length_ang": 1.734, "bond_order": 0.76, "charge": -1.01, "hydrogen_bonds_accepted": 1, "angle_from_the_leaving_atom": 81}, {"atoms": "Si2–O9", "group": "O(C)", "length_ang": 1.734, "bond_order": 0.57, "charge": -0.67, "hydrogen_bonds_accepted": 0, "angle_from_the_leaving_atom": 173}]}, {"point": "the products' complex", "molecules": "SiC₂H₁₁N₃O₃ + NH₃ + 2 H₂O", "free_energy_at_25_C_kJ_per_mol": {"ωB97M-V": -60.9, "PBE0-D3(BJ)": -62.1, "r²SCAN-D4": -69.6, "LC-ωPBE-D3(BJ)": -62.6, "ωB97M-V in C-PCM": -56.6}, "energy_without_thermal_terms_by_ωB97M-V_kJ_per_mol": -126.6, "centre": "Si2", "centre's_charge": 1.75, "centre's_neighbours": [{"atoms": "Si2–N5", "group": "NH₃, which leaves", "length_ang": 6.015, "bond_order": 0, "charge": -0.84, "hydrogen_bonds_accepted": 1}, {"atoms": "Si2–N1", "group": "NH₃", "length_ang": 1.968, "bond_order": 0.43, "charge": -0.77, "hydrogen_bonds_accepted": 0}, {"atoms": "Si2–N3", "group": "NH₂", "length_ang": 1.75, "bond_order": 0.73, "charge": -1.02, "hydrogen_bonds_accepted": 1}, {"atoms": "Si2–N4", "group": "NH₂", "length_ang": 1.719, "bond_order": 0.82, "charge": -1.05, "hydrogen_bonds_accepted": 0}, {"atoms": "Si2–O6", "group": "O(C)", "length_ang": 1.865, "bond_order": 0.45, "charge": -0.65, "hydrogen_bonds_accepted": 0}, {"atoms": "Si2–O12", "group": "OH", "length_ang": 1.671, "bond_order": 0.71, "charge": -0.95, "hydrogen_bonds_accepted": 0}]}], "barrier": {"at_25_C_kJ_per_mol": {"ωB97M-V": 22.7, "PBE0-D3(BJ)": 24.2, "r²SCAN-D4": 23.1, "LC-ωPBE-D3(BJ)": 23.3, "ωB97M-V in C-PCM": 34.5}, "range_over_the_methods_kJ_per_mol": 11.8, "that_range_as_percent_of_ωB97M-V's_barrier": 52, "by_ωB97M-V_it_runs": "from the separate reactants to saddle 1", "its_parts_by_ωB97M-V_kJ_per_mol": {"energy_in_a_vacuum": -24.5, "the_continuum": -26.3, "zero_point_energy": 18.8, "thermal_enthalpy": -4.3, "minus_T_times_entropy": 59.1}, "the_same_rise_by_the_structures'_B3LYP-D4_kJ_per_mol": 24.9}, "rates": [{"celsius": 25, "barrier_by_ωB97M-V_kJ_per_mol": 22.7, "log10_of_the_rate_per_second_with_1_mol_per_L_of_etchant": {"ωB97M-V": 8.8, "PBE0-D3(BJ)": 8.5, "r²SCAN-D4": 8.8, "LC-ωPBE-D3(BJ)": 8.7, "ωB97M-V in C-PCM": 6.8}, "log10_of_the_dilute_rate_constant_from_the_separate_reactants_by_ωB97M-V_L_per_mol_s": 8.8}, {"celsius": 80, "barrier_by_ωB97M-V_kJ_per_mol": 33.9, "log10_of_the_rate_per_second_with_1_mol_per_L_of_etchant": {"ωB97M-V": 7.9, "PBE0-D3(BJ)": 8.8, "r²SCAN-D4": 9.2, "LC-ωPBE-D3(BJ)": 8.2, "ωB97M-V in C-PCM": 6.1}}], "another_path": {"mechanism": "associative: the centre takes a new group, and the bond breaks afterwards", "points": ["the reactants' complex", {"point": "saddle 3", "what": "Between the two ends of its descents, Si2–O9 forms.", "unstable_mode_per_cm": "109i", "that_mode_mostly_changes": ["Si2–O9"], "free_energy_at_25_C_kJ_per_mol": {"ωB97M-V": 26.0, "PBE0-D3(BJ)": 18.4, "r²SCAN-D4": 17.2, "LC-ωPBE-D3(BJ)": 22.9, "ωB97M-V in C-PCM": 37.5}, "energy_without_thermal_terms_by_ωB97M-V_kJ_per_mol": -42.8, "centre": "Si2", "centre's_charge": 1.73, "centre's_neighbours": [{"atoms": "Si2–N5", "group": "NH₂, which leaves", "length_ang": 1.767, "bond_order": 0.72, "charge": -1.01, "hydrogen_bonds_accepted": 1}, {"atoms": "Si2–N1", "group": "NH₂", "length_ang": 1.729, "bond_order": 0.79, "charge": -1.0, "hydrogen_bonds_accepted": 1, "angle_from_the_leaving_atom": 99}, {"atoms": "Si2–N3", "group": "NH₃", "length_ang": 1.841, "bond_order": 0.55, "charge": -0.8, "hydrogen_bonds_accepted": 0, "angle_from_the_leaving_atom": 96}, {"atoms": "Si2–N4", "group": "NH₂", "length_ang": 1.701, "bond_order": 0.87, "charge": -1.03, "hydrogen_bonds_accepted": 0, "angle_from_the_leaving_atom": 105}, {"atoms": "Si2–O9", "group": "O(C)", "length_ang": 2.324, "bond_order": 0.21, "charge": -0.68, "hydrogen_bonds_accepted": 0, "angle_from_the_leaving_atom": 175}]}, {"point": "intermediate 2", "what": "an adduct", "molecules": "SiC₂H₁₂N₄O₂ + 3 H₂O", "free_energy_at_25_C_kJ_per_mol": {"ωB97M-V": -12.6, "PBE0-D3(BJ)": -16.9, "r²SCAN-D4": -19.9, "LC-ωPBE-D3(BJ)": -16.4, "ωB97M-V in C-PCM": -2.3}, "energy_without_thermal_terms_by_ωB97M-V_kJ_per_mol": -82.5, "note": "It's the same molecule as intermediate 1, but for its conformer and any protons away from the centre, with a like group named as the one that leaves. So no saddle need be crossed between them.", "centre": "Si2", "centre's_charge": 1.71, "centre's_neighbours": [{"atoms": "Si2–N5", "group": "NH₂, which leaves", "length_ang": 1.761, "bond_order": 0.72, "charge": -1.0, "hydrogen_bonds_accepted": 1}, {"atoms": "Si2–N1", "group": "NH₂", "length_ang": 1.723, "bond_order": 0.82, "charge": -1.04, "hydrogen_bonds_accepted": 0, "angle_from_the_leaving_atom": 123}, {"atoms": "Si2–N3", "group": "NH₃", "length_ang": 2.0, "bond_order": 0.42, "charge": -0.78, "hydrogen_bonds_accepted": 0, "angle_from_the_leaving_atom": 90}, {"atoms": "Si2–N4", "group": "NH₂", "length_ang": 1.757, "bond_order": 0.73, "charge": -1.0, "hydrogen_bonds_accepted": 1, "angle_from_the_leaving_atom": 116}, {"atoms": "Si2–O9", "group": "O(C)", "length_ang": 1.841, "bond_order": 0.47, "charge": -0.66, "hydrogen_bonds_accepted": 0, "angle_from_the_leaving_atom": 92}]}, "intermediate 1", "saddle 2", "the products' complex"], "barrier_at_25_C_kJ_per_mol": {"ωB97M-V": 26.0, "PBE0-D3(BJ)": 24.2, "r²SCAN-D4": 23.1, "LC-ωPBE-D3(BJ)": 23.3, "ωB97M-V in C-PCM": 37.5}}, "other_minima": [{"point": "intermediate 3", "what": "an adduct", "molecules": "SiH₁₀N₄O + C₂H₄O₂ + 2 H₂O", "free_energy_at_25_C_kJ_per_mol": {"ωB97M-V": -3.5, "PBE0-D3(BJ)": -9.0, "r²SCAN-D4": -14.9, "LC-ωPBE-D3(BJ)": -9.2, "ωB97M-V in C-PCM": 10.2}, "energy_without_thermal_terms_by_ωB97M-V_kJ_per_mol": -65.4, "centre": "Si2", "centre's_charge": 1.73, "centre's_neighbours": [{"atoms": "Si2–N5", "group": "NH₂, which leaves", "length_ang": 1.789, "bond_order": 0.67, "charge": -0.96, "hydrogen_bonds_accepted": 1}, {"atoms": "Si2–N1", "group": "NH₂", "length_ang": 1.809, "bond_order": 0.65, "charge": -1.0, "hydrogen_bonds_accepted": 1, "angle_from_the_leaving_atom": 97}, {"atoms": "Si2–N3", "group": "NH₃", "length_ang": 2.075, "bond_order": 0.37, "charge": -0.76, "hydrogen_bonds_accepted": 0, "angle_from_the_leaving_atom": 86}, {"atoms": "Si2–N4", "group": "NH₂", "length_ang": 1.72, "bond_order": 0.83, "charge": -1.04, "hydrogen_bonds_accepted": 0, "angle_from_the_leaving_atom": 123}, {"atoms": "Si2–O12", "group": "OH", "length_ang": 1.703, "bond_order": 0.65, "charge": -0.89, "hydrogen_bonds_accepted": 1, "angle_from_the_leaving_atom": 112}]}], "ways_into_side_wells": [{"from": "the reactants' complex", "to": "an adduct", "point": "saddle 4", "what": "Between the two ends of its descents, Si2–O11 forms.", "unstable_mode_per_cm": "82i", "that_mode_mostly_changes": ["Si2–O11"], "free_energy_at_25_C_kJ_per_mol": {"ωB97M-V": 26.9, "PBE0-D3(BJ)": 26.7, "r²SCAN-D4": 21.5, "LC-ωPBE-D3(BJ)": 26.3, "ωB97M-V in C-PCM": 46.2}, "energy_without_thermal_terms_by_ωB97M-V_kJ_per_mol": -38.5, "centre": "Si2", "centre's_charge": 1.75, "centre's_neighbours": [{"atoms": "Si2–N5", "group": "NH₂, which leaves", "length_ang": 1.702, "bond_order": 0.83, "charge": -1.05, "hydrogen_bonds_accepted": 0}, {"atoms": "Si2–N1", "group": "NH₃", "length_ang": 1.901, "bond_order": 0.5, "charge": -0.77, "hydrogen_bonds_accepted": 0, "angle_from_the_leaving_atom": 101}, {"atoms": "Si2–N3", "group": "NH₂", "length_ang": 1.7, "bond_order": 0.87, "charge": -1.04, "hydrogen_bonds_accepted": 0, "angle_from_the_leaving_atom": 115}, {"atoms": "Si2–N4", "group": "NH₂", "length_ang": 1.721, "bond_order": 0.81, "charge": -1.02, "hydrogen_bonds_accepted": 1, "angle_from_the_leaving_atom": 113}, {"atoms": "Si2–O11", "group": "OH₂", "length_ang": 2.525, "bond_order": 0.14, "charge": -0.8, "hydrogen_bonds_accepted": 0, "angle_from_the_leaving_atom": 88}]}, {"from": "an adduct", "to": "intermediate 3", "point": "saddle 5", "what": "Between the two ends of its descents, H28 moves from O11 to O9.", "unstable_mode_per_cm": "706i", "that_mode_mostly_changes": ["O11–H28", "O9–H28"], "free_energy_at_25_C_kJ_per_mol": {"ωB97M-V": -6.4, "PBE0-D3(BJ)": -11.0, "r²SCAN-D4": -19.2, "LC-ωPBE-D3(BJ)": -11.3, "ωB97M-V in C-PCM": 4.4}, "energy_without_thermal_terms_by_ωB97M-V_kJ_per_mol": -64.8, "note": "By ωB97M-V, with the thermal terms, it lies under a neighbouring minimum, and so is no barrier from that side.", "centre": "Si2", "centre's_charge": 1.71, "centre's_neighbours": [{"atoms": "Si2–N5", "group": "NH₂, which leaves", "length_ang": 1.732, "bond_order": 0.79, "charge": -1.05, "hydrogen_bonds_accepted": 0}, {"atoms": "Si2–N1", "group": "NH₃", "length_ang": 2.037, "bond_order": 0.39, "charge": -0.77, "hydrogen_bonds_accepted": 0, "angle_from_the_leaving_atom": 87}, {"atoms": "Si2–N3", "group": "NH₂", "length_ang": 1.735, "bond_order": 0.79, "charge": -1.05, "hydrogen_bonds_accepted": 0, "angle_from_the_leaving_atom": 121}, {"atoms": "Si2–N4", "group": "NH₂", "length_ang": 1.762, "bond_order": 0.71, "charge": -1.01, "hydrogen_bonds_accepted": 1, "angle_from_the_leaving_atom": 117}, {"atoms": "Si2–O11", "group": "OH", "length_ang": 1.807, "bond_order": 0.5, "charge": -0.81, "hydrogen_bonds_accepted": 1, "angle_from_the_leaving_atom": 93}], "other_changing_bonds": [{"atoms": "O9–H28", "length_ang": 1.188, "bond_order": 0.44}, {"atoms": "O11–H28", "length_ang": 1.235, "bond_order": 0.39}]}], "net_reaction": {"about": "That bond's reaction with the neutral reagent, between separate molecules in the continuum with no explicit water, each at 1 mol/L but for water, which is pure. Against eight measured equilibria, ωB97M-V's net reactions are 28 kJ/mol (109%) too favourable for the four in which HF replaces a borate's OH, and 6 (47%) off on average for the rest.", "smiles": "CC(=O)O + N[Si](N)(N)N >> CC(=O)O[Si](N)(N)N + N", "free_energy_at_25_C_kJ_per_mol": {"ωB97M-V": -38.4, "PBE0-D3(BJ)": -35.1, "r²SCAN-D4": -39.4, "LC-ωPBE-D3(BJ)": -36.8, "CCSD(T)": -36.7, "ωB97M-V in C-PCM": -40.1}, "energy_without_thermal_terms_by_ωB97M-V_kJ_per_mol": -38.3}, "other_saddles_or_held_points": {"about": "These are the structures' own B3LYP-D4 energies, with no thermal terms, above the reactants' complex. None is on the paths above.", "list": [{"between": ["an adduct", "a side reaction's product"], "is_a_saddle": true, "energy_kJ_per_mol": -4.5, "changing_bonds_ang": ["Si–N 2.83"]}, {"between": ["an adduct", "an adduct"], "is_a_saddle": true, "energy_kJ_per_mol": 7.9, "changing_bonds_ang": ["Si–O 2.27"]}]}, "starts_in_the_search": 8670, "series": ["Si–NH₂, with NH₂ or OH on the centre, in which what changes is the number of OH groups on the centre", "Si–NH₂, with NH₂ or F on the centre, in which what changes is the number of F groups on the centre", "Si–NH₂, with NH₂ or NHSiH₃ on the centre, in which what changes is the number of NHSiH₃ groups on the centre", "Si(NH₂)₃ bound to N, in which what changes is the group that leaves", "Si(NH₂)₃–NH₂ with each etchant"], "structures_ang": {"the separate cluster": ["N -1.198 -1.166 0.421", "Si 0.000 -0.001 -0.001", "N 0.064 1.573 0.702", "N -0.334 0.322 -1.661", "N 1.466 -0.730 0.536", "H -1.166 -1.616 1.333", "H -2.162 -1.032 0.125", "H -0.646 2.262 0.464", "H 0.356 1.682 1.670", "H -0.529 -0.448 -2.296", "H 0.169 1.063 -2.143", "H 2.333 -0.197 0.517", "H 1.647 -1.711 0.332"], "the reactants' complex": ["N -1.077 1.277 0.003", "Si 0.413 1.788 0.700", "N 0.042 2.826 1.976", "N 1.690 2.430 -0.219", "N 1.128 0.183 1.215", "O 0.881 -1.422 -0.981", "C 1.249 -0.873 -2.078", "C 0.495 -1.281 -3.332", "O 2.164 -0.018 -2.145", "O -1.434 -2.698 -0.581", "O -2.411 -0.906 1.301", "O -0.513 -1.038 3.243", "H -1.756 2.017 -0.184", "H -1.012 0.683 -0.826", "H 0.752 3.380 2.449", "H -0.808 2.735 2.527", "H 1.632 3.388 -0.558", "H 2.121 1.820 -0.918", "H 2.095 0.278 1.542", "H 1.135 -0.498 0.401", "H -2.025 -0.076 0.927", "H 0.974 -0.890 -4.239", "H 0.415 -2.377 -3.390", "H -0.531 -0.883 -3.268", "H -0.576 -2.241 -0.810", "H -1.947 -2.698 -1.402", "H -1.269 -1.083 2.600", "H -2.139 -1.591 0.644", "H -0.274 -1.960 3.418", "H 0.587 -0.272 1.984"], "saddle 1": ["N 1.033 1.101 0.432", "Si 1.055 -0.358 -0.495", "N 2.095 -1.330 0.571", "N 1.746 -0.638 -2.024", "N -0.470 -1.361 -0.179", "O -2.357 0.513 -0.966", "C -1.553 1.090 -1.753", "C -2.095 2.092 -2.749", "O -0.303 0.850 -1.781", "O -1.183 -1.395 2.711", "O -1.538 1.213 1.707", "O 1.524 -1.292 3.263", "H 0.903 1.981 -0.063", "H 1.764 1.196 1.136", "H 3.072 -1.028 0.561", "H 2.106 -2.330 0.356", "H 2.617 -1.152 -2.112", "H 1.447 -0.188 -2.882", "H -1.327 -0.834 -0.465", "H -0.456 -2.249 -0.692", "H -0.598 -1.582 0.827", "H -1.311 2.779 -3.096", "H -2.480 1.537 -3.621", "H -2.933 2.654 -2.314", "H -1.399 -0.466 2.467", "H -0.245 -1.352 3.013", "H -2.045 1.023 0.893", "H -0.606 1.218 1.369", "H 1.789 -0.423 3.602", "H 1.749 -1.270 2.280"], "intermediate 1": ["N -0.396 -2.554 0.553", "Si -0.161 -0.851 0.424", "N -1.208 0.184 -0.540", "N 1.108 -0.037 1.326", "N -1.363 -0.584 2.000", "O -0.245 -1.701 -2.689", "C 0.856 -1.411 -2.205", "C 2.127 -1.452 -3.017", "O 1.031 -1.040 -0.966", "O -1.653 2.321 2.539", "O 0.749 2.735 1.285", "O -0.185 2.627 -1.341", "H -0.050 -3.196 -0.152", "H -1.118 -2.980 1.127", "H -1.359 -0.189 -1.478", "H -1.500 0.419 2.223", "H 2.052 -0.195 0.975", "H 1.118 -0.176 2.335", "H -1.003 -1.029 2.850", "H -2.295 -0.980 1.843", "H -0.529 1.725 -1.061", "H 1.930 -1.780 -4.045", "H 2.585 -0.451 -3.026", "H 2.846 -2.135 -2.537", "H -2.353 2.677 1.972", "H -2.120 0.421 -0.151", "H 0.929 1.751 1.301", "H -0.807 2.562 2.080", "H 0.525 2.438 -1.973", "H 0.489 2.884 0.348"], "saddle 2": ["N 0.097 -2.671 -0.574", "Si -0.042 -1.159 0.198", "N 0.548 -0.785 1.777", "N -1.515 -0.300 -0.114", "N -1.736 -2.674 1.725", "O 0.409 -0.282 -2.754", "C 1.238 0.081 -1.926", "C 2.407 0.968 -2.248", "O 1.179 -0.264 -0.649", "O -1.246 2.197 -1.320", "O 0.580 3.344 0.342", "O -0.268 1.848 2.579", "H -0.315 -3.514 -0.189", "H 0.906 -2.871 -1.156", "H 0.237 -1.383 2.540", "H -1.356 -3.475 2.236", "H -2.028 -0.022 0.723", "H -2.167 -0.786 -0.731", "H -2.469 -3.040 1.113", "H -2.209 -2.087 2.417", "H -0.009 0.934 2.307", "H 2.458 1.172 -3.324", "H 2.298 1.913 -1.692", "H 3.339 0.493 -1.905", "H -1.322 1.282 -0.920", "H 1.557 -0.653 1.843", "H 0.380 4.290 0.403", "H -0.914 2.048 -2.218", "H 0.032 2.412 1.832", "H -0.069 2.985 -0.317"], "the products' complex": ["N -0.828 2.393 -0.657", "Si -0.191 1.276 0.833", "N -1.051 -0.100 0.179", "N -0.843 2.394 1.965", "N -0.874 -3.194 -3.133", "O 0.371 0.218 2.262", "C 1.472 -0.428 2.499", "C 1.449 -1.275 3.744", "O 2.478 -0.362 1.771", "O 0.070 1.172 -3.208", "O 0.569 -1.153 -1.898", "O 1.351 1.514 0.232", "H -1.846 2.504 -0.687", "H -0.434 3.337 -0.603", "H -1.259 -0.852 0.833", "H -1.876 0.074 -0.393", "H -0.533 2.007 -1.572", "H -1.481 3.141 1.710", "H -0.360 -3.607 -3.916", "H -1.763 -2.860 -3.514", "H -0.881 2.179 2.956", "H 2.410 -1.779 3.898", "H 0.644 -2.022 3.659", "H 1.214 -0.640 4.613", "H 0.314 0.300 -2.797", "H 0.912 1.566 -3.480", "H 0.043 -1.888 -2.327", "H 0.025 -0.856 -1.122", "H -1.102 -3.963 -2.498", "H 1.998 0.903 0.651"], "saddle 3": ["N -0.667 1.124 1.029", "Si 0.795 0.223 0.822", "N 0.615 -1.210 -0.319", "N 2.375 0.848 0.755", "N 0.753 -0.728 2.310", "O 1.295 -0.057 -2.720", "C 0.970 1.110 -2.361", "C 0.981 2.232 -3.381", "O 0.648 1.414 -1.168", "O -2.060 -2.348 -0.201", "O -2.886 0.274 -0.488", "O -1.556 -2.264 2.520", "H -0.692 2.048 0.603", "H -1.012 1.176 1.988", "H -0.352 -1.600 -0.345", "H 1.222 -1.984 -0.022", "H 2.984 0.785 1.566", "H 2.690 1.522 0.065", "H 0.740 -0.169 3.166", "H 1.510 -1.407 2.415", "H 0.893 -0.948 -1.297", "H 1.907 2.814 -3.243", "H 0.962 1.842 -4.407", "H 0.134 2.914 -3.217", "H -1.959 -2.409 0.778", "H -2.487 -1.471 -0.342", "H -2.118 0.572 0.073", "H -3.676 0.521 0.016", "H -1.301 -3.099 2.939", "H -0.709 -1.726 2.467"], "intermediate 2": ["N 1.569 1.889 1.012", "Si 0.383 0.777 0.441", "N -0.630 1.007 2.150", "N -1.050 1.326 -0.415", "N 0.483 -0.955 0.742", "O 3.087 -0.544 -0.725", "C 2.343 0.036 -1.525", "C 2.668 0.140 -2.995", "O 1.217 0.603 -1.191", "O -0.933 -2.588 -0.989", "O -2.953 -0.710 -0.614", "O -3.056 -0.701 2.121", "H 2.431 2.061 0.504", "H 1.627 2.211 1.973", "H -1.480 0.416 2.186", "H -0.935 1.974 2.298", "H -1.627 2.023 0.055", "H -0.884 1.641 -1.369", "H 0.236 -1.281 1.676", "H 1.406 -1.330 0.518", "H -0.065 0.758 2.968", "H 2.703 1.200 -3.289", "H 1.864 -0.334 -3.580", "H 3.627 -0.343 -3.224", "H -0.418 -2.003 -0.352", "H -1.011 -3.442 -0.538", "H -2.392 -1.493 -0.814", "H -2.283 0.034 -0.592", "H -2.847 -1.592 2.437", "H -3.080 -0.780 1.132"], "intermediate 3": ["N 0.852 -0.340 1.861", "Si 0.730 -1.217 0.283", "N 0.673 -2.114 -1.586", "N 1.748 -2.520 0.754", "N -1.054 -1.335 0.246", "O -2.149 0.833 -0.692", "C -2.041 1.895 0.082", "C -2.629 3.145 -0.516", "O -1.500 1.863 1.186", "O -0.118 1.040 -2.807", "O 3.372 0.665 2.243", "O 1.304 0.097 -0.636", "H 0.649 -0.924 2.675", "H 0.210 0.455 1.915", "H 0.318 -3.075 -1.574", "H 0.088 -1.590 -2.243", "H 2.434 0.304 2.123", "H 2.140 -2.576 1.689", "H 3.266 1.444 2.808", "H -1.467 -2.075 -0.325", "H 1.952 -3.348 0.204", "H -3.676 2.963 -0.805", "H -2.571 3.980 0.191", "H -2.075 3.397 -1.435", "H 0.458 0.733 -2.068", "H -0.994 1.069 -2.385", "H 1.615 0.836 -0.092", "H 1.608 -2.150 -2.001", "H -1.461 -1.416 1.179", "H -1.682 -0.039 -0.273"], "saddle 4": ["N 1.284 3.127 -0.652", "Si 0.979 1.255 -0.769", "N 2.603 0.824 -1.025", "N -0.272 1.347 -1.948", "N 0.395 0.929 0.797", "O -0.464 -2.614 1.794", "C -1.488 -2.047 1.320", "C -2.586 -1.614 2.276", "O -1.645 -1.779 0.087", "O -2.792 0.624 -0.653", "O 0.621 -1.189 -1.295", "O 1.936 -2.760 0.581", "H 1.929 3.350 0.116", "H 1.682 3.545 -1.503", "H 3.278 1.502 -1.374", "H 2.873 -0.124 -1.267", "H -0.350 2.202 -2.500", "H -0.385 0.540 -2.558", "H -0.577 0.650 0.908", "H 0.991 0.417 1.443", "H -1.994 0.994 -1.094", "H -2.439 -0.543 2.496", "H -3.577 -1.723 1.814", "H -2.543 -2.170 3.222", "H 0.416 3.638 -0.451", "H -2.483 -0.262 -0.349", "H 1.259 -1.712 -0.759", "H -0.239 -1.415 -0.852", "H 1.049 -2.723 1.036", "H 2.536 -2.267 1.161"], "saddle 5": ["N 1.470 2.916 -0.803", "Si 0.997 0.935 -0.810", "N 2.579 0.609 -1.443", "N -0.356 1.312 -1.874", "N 0.721 1.081 0.894", "O -0.508 -2.345 1.928", "C -1.552 -2.006 1.343", "C -2.907 -2.214 1.972", "O -1.572 -1.452 0.170", "O -2.749 1.115 -0.398", "O 0.539 -0.812 -0.831", "O 1.935 -2.542 0.740", "H 2.277 3.122 -0.206", "H 1.702 3.271 -1.735", "H 3.192 1.335 -1.803", "H 2.771 -0.281 -1.895", "H -0.338 2.190 -2.388", "H -0.594 0.569 -2.531", "H 0.576 0.254 1.465", "H 1.044 1.863 1.455", "H -1.913 1.285 -0.914", "H -3.396 -1.236 2.105", "H -3.541 -2.806 1.294", "H -2.821 -2.720 2.941", "H 0.698 3.494 -0.455", "H -2.598 0.207 -0.075", "H 1.199 -1.399 -0.388", "H -0.525 -1.152 -0.304", "H 1.082 -2.491 1.241", "H 2.587 -2.103 1.306"]}, "run_times": ["search by a learned potential (OrbMol-v2) plus a model of solvation (30 atoms): 845 s on 32 vCPUs (Intel Xeon).", "convergence of saddles, with the descents to their ends, by B3LYP-D4 in C-PCM water, in PySCF, 8 runs (30 atoms): 376 to 665 s each on 8 vCPUs (AMD EPYC, Intel Xeon).", "relaxation of the lowest candidates by B3LYP-D4 in C-PCM water, in PySCF, 6 runs (30 atoms): 75 to 513 s each on 8 vCPUs (AMD EPYC, Intel Xeon).", "vibrations by B3LYP-D4 in C-PCM water, in PySCF, 12 runs (17 to 30 atoms): 131 to 2,138 s each on 16 vCPUs (AMD EPYC, Intel Xeon).", "def2-TZVPD single points in PySCF, in four functionals in SMD water, and in ωB97M-V also in C-PCM and a vacuum, 15 runs (4 to 30 atoms): 14 to 1,489 s each on 4 vCPUs (AMD EPYC, Intel Xeon).", "search by a learned potential (OrbMol-v2) plus a model of solvation, 4 runs (13 to 17 atoms): 174 to 685 s each on 16 vCPUs (AMD EPYC, Intel Xeon).", "relaxation of the lowest candidates by B3LYP-D4 in C-PCM water, in PySCF, 5 runs (4 to 17 atoms): 19 to 272 s each on 4 vCPUs (AMD EPYC, Intel Xeon).", "vibrations by B3LYP-D4 in C-PCM water, in PySCF, 3 runs (4 to 13 atoms): 12 to 189 s each on 4 vCPUs (AMD EPYC).", "search by a learned potential (OrbMol-v2) plus a model of solvation, 2 runs (4 to 8 atoms): 14 to 22 s each on 4 vCPUs (AMD EPYC)."]}